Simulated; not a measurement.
{"series": "Core levels after adsorption of AlMe2(OiPr) on Ru(0001)", "what_changes": "how the surface is ended", "about": "These values are gathered from the members' own records, and the series may have further members that aren't given here. A pair of members is compared in the methods that have both. The methods disagree on it if two put it in opposite orders, each by more than any stated margin, and it's otherwise too close to tell if one is within that margin. Signs are counted likewise. A percentage is null where the mean size is within the margin. Agreement between methods doesn't show that they're right.", "quantities": [{"quantity": "Al 2p3/2 binding energy from the Fermi level, in eV", "methods_and_checks": ["Plane-wave PAW DFT in VASP 6.6.1, as the difference of total energies with and without a core hole, corrected on a surface for the hole's periodic images. Each functional takes the same structure, which r²SCAN+rVV10 in our DFT code relaxed, mostly from a learned potential's proposal. Each element's binding energies are tied to one measured line, so the functionals' agreement on their size shows little, and it's their changes between members that test them. The runs have a frozen core, and on our test molecules r²SCAN's 2p shifts of Al, Si, P and S were on average 6 to 7% larger than all-electron PySCF's, by up to 0.6 eV, and some metals' were off by as large a share or more. A small shift whose initial- and final-state parts nearly cancel can be off by a larger one. A member with unlike atoms of an element gives the sort that its note names. Unless the quantity names an element, that atom can be of another element from one member to the next, as the one that binds comes first. Outside metals each face has its own zero, its vacuum level, so a change of binding energy between faces includes that of their potentials, and spectra wouldn't show it as it stands. Members can differ in their site and coverage, and their own records have the known errors."], "members": [{"member": "bare Ru(0001)", "note": "2p3/2 of Al in AlMe2(OiPr), bonded to O and 2 C, and to 3 Ru of the surface; its sort is unchecked against measurements", "r²SCAN": 72.85, "RPBE": 72.86, "PBEsol": 72.77}, {"member": "Ru(0001), with a full layer of H in fcc hollows", "note": "2p3/2 of Al in AlMe2(OiPr) (which has no bond to the surface), bonded to O and 2 C; its own record has a doubt; its sort is unchecked against measurements", "r²SCAN": 72.89, "RPBE": 72.9, "PBEsol": 72.79}, {"member": "Ru(0001), with a quarter layer of O in hcp hollows (2×2)", "note": "2p3/2 of Al in AlMe2(OiPr), bonded to O and 2 C, and to O of the surface; its sort is unchecked against measurements", "r²SCAN": 72.59, "RPBE": 72.67, "PBEsol": 72.51}], "agreement": {"margin": 0.1, "all methods": {"on_each_member's_sign": {"agree": 3, "disagree": 0}, "on_each_pair's_order": {"agree": 2, "disagree": 0, "too_close_to_tell": 1}}, "RPBE against r²SCAN": {"on_each_member's_sign": {"agree": 3, "disagree": 0}, "on_each_pair's_order": {"agree": 2, "disagree": 0, "too_close_to_tell": 1}, "mean_difference": 0.0333, "mean_absolute_difference_as_percent_of_the_mean_size": 0.0, "mean_absolute_difference_in_changes_between_members_as_percent_of_their_mean_size": 23.3}, "PBEsol against r²SCAN": {"on_each_member's_sign": {"agree": 3, "disagree": 0}, "on_each_pair's_order": {"agree": 2, "disagree": 0, "too_close_to_tell": 1}, "mean_difference": -0.0867, "mean_absolute_difference_as_percent_of_the_mean_size": 0.1, "mean_absolute_difference_in_changes_between_members_as_percent_of_their_mean_size": 6.7}}}, {"quantity": "shift from free AlMe2(OiPr)'s Al bonded to O and 2 C, in eV", "methods_and_checks": ["Plane-wave PAW DFT in VASP 6.6.1, as the difference of total energies with and without a core hole, corrected on a surface for the hole's periodic images. Each functional takes the same structure, which r²SCAN+rVV10 in our DFT code relaxed, mostly from a learned potential's proposal. Each element's binding energies are tied to one measured line, so the functionals' agreement on their size shows little, and it's their changes between members that test them. The runs have a frozen core, and on our test molecules r²SCAN's 2p shifts of Al, Si, P and S were on average 6 to 7% larger than all-electron PySCF's, by up to 0.6 eV, and some metals' were off by as large a share or more. A small shift whose initial- and final-state parts nearly cancel can be off by a larger one. A member with unlike atoms of an element gives the sort that its note names. Unless the quantity names an element, that atom can be of another element from one member to the next, as the one that binds comes first. Outside metals each face has its own zero, its vacuum level, so a change of binding energy between faces includes that of their potentials, and spectra wouldn't show it as it stands. Members can differ in their site and coverage, and their own records have the known errors."], "members": [{"member": "bare Ru(0001)", "note": "2p3/2 of Al in AlMe2(OiPr), bonded to O and 2 C, and to 3 Ru of the surface; counted from free AlMe2(OiPr)'s Al bonded to O and 2 C; its sort is unchecked against measurements", "r²SCAN": -1.54, "RPBE": -1.62, "PBEsol": -1.43}, {"member": "Ru(0001), with a full layer of H in fcc hollows", "note": "2p3/2 of Al in AlMe2(OiPr) (which has no bond to the surface), bonded to O and 2 C; counted from free AlMe2(OiPr)'s Al bonded to O and 2 C; its own record has a doubt; its sort is unchecked against measurements", "r²SCAN": -1.54, "RPBE": -1.6, "PBEsol": -1.55}, {"member": "Ru(0001), with a quarter layer of O in hcp hollows (2×2)", "note": "2p3/2 of Al in AlMe2(OiPr), bonded to O and 2 C, and to O of the surface; counted from free AlMe2(OiPr)'s Al bonded to O and 2 C; its sort is unchecked against measurements", "r²SCAN": -1.64, "RPBE": -1.65, "PBEsol": -1.56}], "agreement": {"margin": 0.1, "all methods": {"on_each_member's_sign": {"agree": 3, "disagree": 0}, "on_each_pair's_order": {"agree": 0, "disagree": 0, "too_close_to_tell": 3}}, "RPBE against r²SCAN": {"on_each_member's_sign": {"agree": 3, "disagree": 0}, "on_each_pair's_order": {"agree": 0, "disagree": 0, "too_close_to_tell": 3}, "mean_difference": -0.05, "mean_absolute_difference_as_percent_of_the_mean_size": 3.2, "mean_absolute_difference_in_changes_between_members_as_percent_of_their_mean_size": null}, "PBEsol against r²SCAN": {"on_each_member's_sign": {"agree": 3, "disagree": 0}, "on_each_pair's_order": {"agree": 0, "disagree": 0, "too_close_to_tell": 3}, "mean_difference": 0.06, "mean_absolute_difference_as_percent_of_the_mean_size": 4.2, "mean_absolute_difference_in_changes_between_members_as_percent_of_their_mean_size": null}}}, {"quantity": "O 1s binding energy from the Fermi level, in eV", "methods_and_checks": ["Plane-wave PAW DFT in VASP 6.6.1, as the difference of total energies with and without a core hole, corrected on a surface for the hole's periodic images. Each functional takes the same structure, which r²SCAN+rVV10 in our DFT code relaxed, mostly from a learned potential's proposal. Each element's binding energies are tied to one measured line, so the functionals' agreement on their size shows little, and it's their changes between members that test them. The runs have a frozen core, and on our test molecules r²SCAN's 2p shifts of Al, Si, P and S were on average 6 to 7% larger than all-electron PySCF's, by up to 0.6 eV, and some metals' were off by as large a share or more. A small shift whose initial- and final-state parts nearly cancel can be off by a larger one. A member with unlike atoms of an element gives the sort that its note names. Unless the quantity names an element, that atom can be of another element from one member to the next, as the one that binds comes first. Outside metals each face has its own zero, its vacuum level, so a change of binding energy between faces includes that of their potentials, and spectra wouldn't show it as it stands. Members can differ in their site and coverage, and their own records have the known errors."], "members": [{"member": "bare Ru(0001)", "note": "1s of O in AlMe2(OiPr), bonded to C and Al, and to Ru of the surface; its sort is unchecked against measurements", "r²SCAN": 531.41, "RPBE": 531.37, "PBEsol": 531.51}, {"member": "Ru(0001), with a full layer of H in fcc hollows", "note": "1s of O in AlMe2(OiPr) (which has no bond to the surface), bonded to C and Al; its sort is unchecked against measurements", "r²SCAN": 530.37, "RPBE": 530.37, "PBEsol": 530.47}, {"member": "Ru(0001), with a quarter layer of O in hcp hollows (2×2)", "note": "1s of O in AlMe2(OiPr), bonded to C and Al, and to Ru of the surface; its sort is unchecked against measurements", "r²SCAN": 530.72, "RPBE": 530.75, "PBEsol": 530.87}], "agreement": {"margin": 0.1, "all methods": {"on_each_member's_sign": {"agree": 3, "disagree": 0}, "on_each_pair's_order": {"agree": 3, "disagree": 0}}, "RPBE against r²SCAN": {"on_each_member's_sign": {"agree": 3, "disagree": 0}, "on_each_pair's_order": {"agree": 3, "disagree": 0}, "mean_difference": -0.00333, "mean_absolute_difference_as_percent_of_the_mean_size": 0.0, "mean_absolute_difference_in_changes_between_members_as_percent_of_their_mean_size": 6.7}, "PBEsol against r²SCAN": {"on_each_member's_sign": {"agree": 3, "disagree": 0}, "on_each_pair's_order": {"agree": 3, "disagree": 0}, "mean_difference": 0.117, "mean_absolute_difference_as_percent_of_the_mean_size": 0.0, "mean_absolute_difference_in_changes_between_members_as_percent_of_their_mean_size": 4.8}}}, {"quantity": "shift from free AlMe2(OiPr)'s O bonded to C and Al, in eV", "methods_and_checks": ["Plane-wave PAW DFT in VASP 6.6.1, as the difference of total energies with and without a core hole, corrected on a surface for the hole's periodic images. Each functional takes the same structure, which r²SCAN+rVV10 in our DFT code relaxed, mostly from a learned potential's proposal. Each element's binding energies are tied to one measured line, so the functionals' agreement on their size shows little, and it's their changes between members that test them. The runs have a frozen core, and on our test molecules r²SCAN's 2p shifts of Al, Si, P and S were on average 6 to 7% larger than all-electron PySCF's, by up to 0.6 eV, and some metals' were off by as large a share or more. A small shift whose initial- and final-state parts nearly cancel can be off by a larger one. A member with unlike atoms of an element gives the sort that its note names. Unless the quantity names an element, that atom can be of another element from one member to the next, as the one that binds comes first. Outside metals each face has its own zero, its vacuum level, so a change of binding energy between faces includes that of their potentials, and spectra wouldn't show it as it stands. Members can differ in their site and coverage, and their own records have the known errors."], "members": [{"member": "bare Ru(0001)", "note": "1s of O in AlMe2(OiPr), bonded to C and Al, and to Ru of the surface; counted from free AlMe2(OiPr)'s O bonded to C and Al; its sort is unchecked against measurements", "r²SCAN": -0.34, "RPBE": -0.46, "PBEsol": -0.24}, {"member": "Ru(0001), with a full layer of H in fcc hollows", "note": "1s of O in AlMe2(OiPr) (which has no bond to the surface), bonded to C and Al; counted from free AlMe2(OiPr)'s O bonded to C and Al; its sort is unchecked against measurements", "r²SCAN": -1.42, "RPBE": -1.49, "PBEsol": -1.42}, {"member": "Ru(0001), with a quarter layer of O in hcp hollows (2×2)", "note": "1s of O in AlMe2(OiPr), bonded to C and Al, and to Ru of the surface; counted from free AlMe2(OiPr)'s O bonded to C and Al; its sort is unchecked against measurements", "r²SCAN": -0.87, "RPBE": -0.93, "PBEsol": -0.74}], "agreement": {"margin": 0.1, "all methods": {"on_each_member's_sign": {"agree": 3, "disagree": 0}, "on_each_pair's_order": {"agree": 3, "disagree": 0}}, "RPBE against r²SCAN": {"on_each_member's_sign": {"agree": 3, "disagree": 0}, "on_each_pair's_order": {"agree": 3, "disagree": 0}, "mean_difference": -0.0833, "mean_absolute_difference_as_percent_of_the_mean_size": 9.5, "mean_absolute_difference_in_changes_between_members_as_percent_of_their_mean_size": 5.6}, "PBEsol against r²SCAN": {"on_each_member's_sign": {"agree": 3, "disagree": 0}, "on_each_pair's_order": {"agree": 3, "disagree": 0}, "mean_difference": 0.0767, "mean_absolute_difference_as_percent_of_the_mean_size": 8.7, "mean_absolute_difference_in_changes_between_members_as_percent_of_their_mean_size": 12.0}}}, {"quantity": "C 1s binding energy from the Fermi level, in eV", "methods_and_checks": ["Plane-wave PAW DFT in VASP 6.6.1, as the difference of total energies with and without a core hole, corrected on a surface for the hole's periodic images. Each functional takes the same structure, which r²SCAN+rVV10 in our DFT code relaxed, mostly from a learned potential's proposal. Each element's binding energies are tied to one measured line, so the functionals' agreement on their size shows little, and it's their changes between members that test them. The runs have a frozen core, and on our test molecules r²SCAN's 2p shifts of Al, Si, P and S were on average 6 to 7% larger than all-electron PySCF's, by up to 0.6 eV, and some metals' were off by as large a share or more. A small shift whose initial- and final-state parts nearly cancel can be off by a larger one. A member with unlike atoms of an element gives the sort that its note names. Unless the quantity names an element, that atom can be of another element from one member to the next, as the one that binds comes first. Outside metals each face has its own zero, its vacuum level, so a change of binding energy between faces includes that of their potentials, and spectra wouldn't show it as it stands. Members can differ in their site and coverage, and their own records have the known errors."], "members": [{"member": "bare Ru(0001)", "note": "1s of C in AlMe2(OiPr), bonded to 3 H and Al, and to Ru of the surface; its sort is unchecked against measurements", "r²SCAN": 283.46, "RPBE": 283.51, "PBEsol": 283.52}, {"member": "Ru(0001), with a full layer of H in fcc hollows", "note": "1s of C in AlMe2(OiPr) (which has no bond to the surface), bonded to H, O and 2 C; its sort is unchecked against measurements", "r²SCAN": 285.26, "RPBE": 285.27, "PBEsol": 285.29}, {"member": "Ru(0001), with a quarter layer of O in hcp hollows (2×2)", "note": "1s of C in AlMe2(OiPr), bonded to H, O and 2 C; its sort is unchecked against measurements", "r²SCAN": 285.48, "RPBE": 285.49, "PBEsol": 285.48}]}, {"quantity": "shift from free AlMe2(OiPr)'s C bonded to 3 H and Al, in eV", "methods_and_checks": ["Plane-wave PAW DFT in VASP 6.6.1, as the difference of total energies with and without a core hole, corrected on a surface for the hole's periodic images. Each functional takes the same structure, which r²SCAN+rVV10 in our DFT code relaxed, mostly from a learned potential's proposal. Each element's binding energies are tied to one measured line, so the functionals' agreement on their size shows little, and it's their changes between members that test them. The runs have a frozen core, and on our test molecules r²SCAN's 2p shifts of Al, Si, P and S were on average 6 to 7% larger than all-electron PySCF's, by up to 0.6 eV, and some metals' were off by as large a share or more. A small shift whose initial- and final-state parts nearly cancel can be off by a larger one. A member with unlike atoms of an element gives the sort that its note names. Unless the quantity names an element, that atom can be of another element from one member to the next, as the one that binds comes first. Outside metals each face has its own zero, its vacuum level, so a change of binding energy between faces includes that of their potentials, and spectra wouldn't show it as it stands. Members can differ in their site and coverage, and their own records have the known errors."], "members": [{"member": "bare Ru(0001)", "note": "1s of C in AlMe2(OiPr), bonded to 3 H and Al, and to Ru of the surface; counted from free AlMe2(OiPr)'s C bonded to 3 H and Al; its sort is unchecked against measurements", "r²SCAN": -1.07, "RPBE": -1.19, "PBEsol": -0.98}, {"member": "Ru(0001), with a full layer of H in fcc hollows", "note": "1s of C in AlMe2(OiPr) (which has no bond to the surface), bonded to 3 H and Al; counted from free AlMe2(OiPr)'s C bonded to 3 H and Al; its sort is unchecked against measurements", "r²SCAN": -1.65, "RPBE": -1.7, "PBEsol": -1.64}, {"member": "Ru(0001), with a quarter layer of O in hcp hollows (2×2)", "note": "1s of C in AlMe2(OiPr), bonded to 3 H and Al; counted from free AlMe2(OiPr)'s C bonded to 3 H and Al; its sort is unchecked against measurements", "r²SCAN": -1.66, "RPBE": -1.7, "PBEsol": -1.6}], "agreement": {"margin": 0.1, "all methods": {"on_each_member's_sign": {"agree": 3, "disagree": 0}, "on_each_pair's_order": {"agree": 2, "disagree": 0, "too_close_to_tell": 1}}, "RPBE against r²SCAN": {"on_each_member's_sign": {"agree": 3, "disagree": 0}, "on_each_pair's_order": {"agree": 2, "disagree": 0, "too_close_to_tell": 1}, "mean_difference": -0.07, "mean_absolute_difference_as_percent_of_the_mean_size": 4.8, "mean_absolute_difference_in_changes_between_members_as_percent_of_their_mean_size": 13.6}, "PBEsol against r²SCAN": {"on_each_member's_sign": {"agree": 3, "disagree": 0}, "on_each_pair's_order": {"agree": 2, "disagree": 0, "too_close_to_tell": 1}, "mean_difference": 0.0533, "mean_absolute_difference_as_percent_of_the_mean_size": 3.7, "mean_absolute_difference_in_changes_between_members_as_percent_of_their_mean_size": 13.6}}}, {"quantity": "shift from free AlMe2(OiPr)'s C bonded to H, O and 2 C, in eV", "methods_and_checks": ["Plane-wave PAW DFT in VASP 6.6.1, as the difference of total energies with and without a core hole, corrected on a surface for the hole's periodic images. Each functional takes the same structure, which r²SCAN+rVV10 in our DFT code relaxed, mostly from a learned potential's proposal. Each element's binding energies are tied to one measured line, so the functionals' agreement on their size shows little, and it's their changes between members that test them. The runs have a frozen core, and on our test molecules r²SCAN's 2p shifts of Al, Si, P and S were on average 6 to 7% larger than all-electron PySCF's, by up to 0.6 eV, and some metals' were off by as large a share or more. A small shift whose initial- and final-state parts nearly cancel can be off by a larger one. A member with unlike atoms of an element gives the sort that its note names. Unless the quantity names an element, that atom can be of another element from one member to the next, as the one that binds comes first. Outside metals each face has its own zero, its vacuum level, so a change of binding energy between faces includes that of their potentials, and spectra wouldn't show it as it stands. Members can differ in their site and coverage, and their own records have the known errors."], "members": [{"member": "bare Ru(0001)", "note": "1s of C in AlMe2(OiPr), bonded to H, O and 2 C; counted from free AlMe2(OiPr)'s C bonded to H, O and 2 C; its sort is unchecked against measurements", "r²SCAN": -0.73, "RPBE": -0.86, "PBEsol": -0.71}, {"member": "Ru(0001), with a full layer of H in fcc hollows", "note": "1s of C in AlMe2(OiPr) (which has no bond to the surface), bonded to H, O and 2 C; counted from free AlMe2(OiPr)'s C bonded to H, O and 2 C; its sort is unchecked against measurements", "r²SCAN": -1.63, "RPBE": -1.68, "PBEsol": -1.62}, {"member": "Ru(0001), with a quarter layer of O in hcp hollows (2×2)", "note": "1s of C in AlMe2(OiPr), bonded to H, O and 2 C; counted from free AlMe2(OiPr)'s C bonded to H, O and 2 C; its sort is unchecked against measurements", "r²SCAN": -1.21, "RPBE": -1.28, "PBEsol": -1.15}], "agreement": {"margin": 0.1, "all methods": {"on_each_member's_sign": {"agree": 3, "disagree": 0}, "on_each_pair's_order": {"agree": 3, "disagree": 0}}, "RPBE against r²SCAN": {"on_each_member's_sign": {"agree": 3, "disagree": 0}, "on_each_pair's_order": {"agree": 3, "disagree": 0}, "mean_difference": -0.0833, "mean_absolute_difference_as_percent_of_the_mean_size": 7.0, "mean_absolute_difference_in_changes_between_members_as_percent_of_their_mean_size": 8.9}, "PBEsol against r²SCAN": {"on_each_member's_sign": {"agree": 3, "disagree": 0}, "on_each_pair's_order": {"agree": 3, "disagree": 0}, "mean_difference": 0.03, "mean_absolute_difference_as_percent_of_the_mean_size": 2.5, "mean_absolute_difference_in_changes_between_members_as_percent_of_their_mean_size": 5.6}}}, {"quantity": "shift from free AlMe2(OiPr)'s C bonded to 3 H and C, in eV", "methods_and_checks": ["Plane-wave PAW DFT in VASP 6.6.1, as the difference of total energies with and without a core hole, corrected on a surface for the hole's periodic images. Each functional takes the same structure, which r²SCAN+rVV10 in our DFT code relaxed, mostly from a learned potential's proposal. Each element's binding energies are tied to one measured line, so the functionals' agreement on their size shows little, and it's their changes between members that test them. The runs have a frozen core, and on our test molecules r²SCAN's 2p shifts of Al, Si, P and S were on average 6 to 7% larger than all-electron PySCF's, by up to 0.6 eV, and some metals' were off by as large a share or more. A small shift whose initial- and final-state parts nearly cancel can be off by a larger one. A member with unlike atoms of an element gives the sort that its note names. Unless the quantity names an element, that atom can be of another element from one member to the next, as the one that binds comes first. Outside metals each face has its own zero, its vacuum level, so a change of binding energy between faces includes that of their potentials, and spectra wouldn't show it as it stands. Members can differ in their site and coverage, and their own records have the known errors."], "members": [{"member": "bare Ru(0001)", "note": "1s of C in AlMe2(OiPr), bonded to 3 H and C; counted from free AlMe2(OiPr)'s C bonded to 3 H and C; its sort is unchecked against measurements", "r²SCAN": -0.49, "RPBE": -0.61, "PBEsol": -0.48}, {"member": "Ru(0001), with a full layer of H in fcc hollows", "note": "1s of C in AlMe2(OiPr) (which has no bond to the surface), bonded to 3 H and C; counted from free AlMe2(OiPr)'s C bonded to 3 H and C; its sort is unchecked against measurements", "r²SCAN": -1.35, "RPBE": -1.39, "PBEsol": -1.33}, {"member": "Ru(0001), with a quarter layer of O in hcp hollows (2×2)", "note": "1s of C in AlMe2(OiPr), bonded to 3 H and C; counted from free AlMe2(OiPr)'s C bonded to 3 H and C; its sort is unchecked against measurements", "r²SCAN": -0.97, "RPBE": -1.02, "PBEsol": -0.92}], "agreement": {"margin": 0.1, "all methods": {"on_each_member's_sign": {"agree": 3, "disagree": 0}, "on_each_pair's_order": {"agree": 3, "disagree": 0}}, "RPBE against r²SCAN": {"on_each_member's_sign": {"agree": 3, "disagree": 0}, "on_each_pair's_order": {"agree": 3, "disagree": 0}, "mean_difference": -0.07, "mean_absolute_difference_as_percent_of_the_mean_size": 7.5, "mean_absolute_difference_in_changes_between_members_as_percent_of_their_mean_size": 9.3}, "PBEsol against r²SCAN": {"on_each_member's_sign": {"agree": 3, "disagree": 0}, "on_each_pair's_order": {"agree": 3, "disagree": 0}, "mean_difference": 0.0267, "mean_absolute_difference_as_percent_of_the_mean_size": 2.8, "mean_absolute_difference_in_changes_between_members_as_percent_of_their_mean_size": 4.7}}}, {"quantity": "shift from the substrate's own line, of a surface atom that the species has changed, in eV", "methods_and_checks": ["Plane-wave PAW DFT in VASP 6.6.1, as the difference of total energies with and without a core hole, corrected on a surface for the hole's periodic images. Each functional takes the same structure, which r²SCAN+rVV10 in our DFT code relaxed, mostly from a learned potential's proposal. Each element's binding energies are tied to one measured line, so the functionals' agreement on their size shows little, and it's their changes between members that test them. The runs have a frozen core, and on our test molecules r²SCAN's 2p shifts of Al, Si, P and S were on average 6 to 7% larger than all-electron PySCF's, by up to 0.6 eV, and some metals' were off by as large a share or more. A small shift whose initial- and final-state parts nearly cancel can be off by a larger one. A member with unlike atoms of an element gives the sort that its note names. Unless the quantity names an element, that atom can be of another element from one member to the next, as the one that binds comes first. Outside metals each face has its own zero, its vacuum level, so a change of binding energy between faces includes that of their potentials, and spectra wouldn't show it as it stands. Members can differ in their site and coverage, and their own records have the known errors."], "members": [{"member": "bare Ru(0001)", "note": "3d5/2 of surface Ru bonded to 9 Ru, and to O and Al of the species; its sort is unchecked against measurements", "r²SCAN": -0.14, "RPBE": -0.15, "PBEsol": -0.12}, {"member": "Ru(0001), with a quarter layer of O in hcp hollows (2×2)", "note": "3d5/2 of surface Ru bonded to 9 Ru, and to O of the species; its sort is unchecked against measurements", "r²SCAN": -0.24, "RPBE": -0.22, "PBEsol": -0.19}], "agreement": {"margin": 0.1, "all methods": {"on_each_member's_sign": {"agree": 2, "disagree": 0}, "on_each_pair's_order": {"agree": 0, "disagree": 0, "too_close_to_tell": 1}}, "RPBE against r²SCAN": {"on_each_member's_sign": {"agree": 2, "disagree": 0}, "on_each_pair's_order": {"agree": 0, "disagree": 0, "too_close_to_tell": 1}, "mean_difference": 0.005, "mean_absolute_difference_as_percent_of_the_mean_size": 7.9, "mean_absolute_difference_in_changes_between_members_as_percent_of_their_mean_size": null}, "PBEsol against r²SCAN": {"on_each_member's_sign": {"agree": 2, "disagree": 0}, "on_each_pair's_order": {"agree": 0, "disagree": 0, "too_close_to_tell": 1}, "mean_difference": 0.035, "mean_absolute_difference_as_percent_of_the_mean_size": 18.4, "mean_absolute_difference_in_changes_between_members_as_percent_of_their_mean_size": null}}}]}